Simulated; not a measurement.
{"formula": "Sb2O3", "space_group": "Fd-3m", "property": "relaxed structure and ground state", "method": {"name": "vdW-DF2", "program": "VASP 6.6.1", "in_general": "The crystal is relaxed with density functional theory in VASP, a plane-wave PAW code, using vdW-DF2, a nonlocal van der Waals functional, with spin. DFT starts from a learned potential's guess (PET-MAD or PET-OMat) where that lies near the starting structure, and from the starting structure too where the guess goes far. A few collinear magnetic orders are tried wherever a moment survives, and the relaxation keeps the starting symmetry unless such an order lowers it. All this is at 0 K, for perfectly ordered crystals, without zero-point energy, spin–orbit coupling or a Hubbard U. VASP gives the energies, forces and stresses, and our own optimiser moves the atoms and the cell, with the stress corrected for the finite cutoff."}, "structure": {"origin_choice": 2, "cell": {"a": 11.69}, "sites": [["Sb", "32e", 0.2373, 0.2373, 0.2373], ["O", "48f", 0.3102, 0.125, 0.125]], "relaxed_in": "vdW-DF2", "starting_structure": "a measured one from the Crystallography Open Database", "before_relaxation": {"space_group": "Fd-3m", "origin_choice": 2, "cell": {"a": 11.152}, "sites": [["Sb", "32e", 0.2397, 0.2397, 0.2397], ["O", "48f", 0.3113, 0.125, 0.125]]}}, "values": {"volume_Å3_per_atom": 19.97, "density_g_per_cm3": 4.85, "formation_energy_eV_per_atom": -1.469, "band_gap_eV": 3.24, "least_direct_gap_eV": 3.34, "magnetic_order": "none"}, "measured": ["Measured at an unlisted temperature: a = 11.152 Å (Svensson, Acta Crystallographica B, 1975; COD 9007609). The relaxed volume is 15.2% larger. In the measured cell, the relaxed fractional coordinates put every atom within 0.05 Å of its measured place."], "notes_on_the_results": {"notes": ["Relaxed Sb₂O₃: space group Fd-3m, 20 atoms in the primitive cell, 19.97 Å³ per atom, 4.85 g/cm³", "Neighbours: Sb has 3 O at 2.04 Å [SbO₃ trigonal pyramid]. O has 2 Sb at 2.04 Å (131° apart). The shortest Sb–Sb distance is 3.71 Å.", "The strongest bonds, judged by their lengths, form separate Sb₄O₆ groups, and the shortest contact between those is Sb–O at 3.08 Å.", "Formation energy: −1.469 eV per atom, from rhombohedral Sb (space group R-3m) and O₂ molecules.", "Magnetism: no moments survive from a start with parallel spins.", "Band gap (vdW-DF2): 3.24 eV, indirect, from a point near k = (1, 0.2, 0.2) to Γ. The least direct gap is 3.34 eV, at Γ. Here k is in the reciprocal axes of the conventional cell."]}, "run_times": {"this_calculation": ["VASP, vdW-DF2 single point (20 atoms, 16 k-points, spin-polarised, light settings): 59 s on 32 vCPUs (AMD EPYC).", "The learned potential PET-OMat, finite-difference Hessian to precondition DFT's relaxation, 2 runs (20 atoms): 7 to 8 s each on 4 vCPUs (Intel Xeon).", "VASP, vdW-DF2 relaxation, 2 runs (20 atoms): 2.5 min (16 k-points, 4 steps) and 3.5 min (4×4×4 k-mesh, 3 steps) on 32 vCPUs.", "VASP, vdW-DF2 single point with band energies (20 atoms, 3×3×3 k-mesh, bands at 34 k-points): 3.3 min on 32 vCPUs (Intel Xeon).", "Together these used 5.5 vCPU-hours."]}}